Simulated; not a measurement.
{"formula": "Sr3DyRhO6", "space_group": "R-3c", "property": "elastic stiffness", "method": {"name": "r²SCAN, from the stresses under strains of about 1% with the atoms relaxed, at 0 K", "program": "our DFT code", "known_error": "In our tests of r²SCAN on semiconductors and insulators without moments, the bulk modulus was typically 6% from the measured one (167 crystals), and the shear modulus 4%, mostly too high (57)."}, "notes": ["The constants are the independent ones, in Voigt's notation, with x along a and y in the plane of a and b.", "The first three moduli are a polycrystal's, as Hill's means of Reuss's and Voigt's bounds, and they give the sound speeds and the Debye temperature. The hydrostatic bulk modulus is a single crystal's, in the limit of zero pressure. The minimum conductivity is Cahill's estimate of what vibrations alone would carry in the same solid fully disordered, at high temperature, and isn't the crystal's.", "An elastically stable crystal can still have unstable vibrations.", "With 4f held in the core, any softening from those electrons' order or their response to a strain is left out. In our tests on 19 such crystals of trivalent lanthanides, eight of them elements, the bulk modulus was typically 4% from the measured one.", "The remaining notes are on the crystal's structure and ground state.", "Dy is calculated as trivalent, with its 4f electrons held in the core, so their moment and levels are left out. Its PAW file is pslibrary's, regenerated with an added f projector that was set by agreement with VASP.", "The gap in r²SCAN is usually too narrow, but the 4f levels that are left out, above all Pr's and Tb's, can really lie inside a wide gap, and make the real one narrower still."], "values": {"bulk_modulus_GPa": 119, "shear_modulus_GPa": 65.7, "young_modulus_GPa": 167, "poisson_ratio": 0.27, "elastically_stable": true, "elastic_constants_GPa": {"C11": 188, "C12": 76.8, "C13": 70.5, "C33": 271, "C44": 69.9, "C14": 10.8}, "density_g_per_cm3": 6.64, "hydrostatic_bulk_modulus_GPa": 118, "bulk_modulus_bounds_GPa": [118, 120], "shear_modulus_bounds_GPa": [63.9, 67.6], "universal_anisotropy_index": 0.31, "bulk_over_shear_modulus": 1.81, "young_moduli_along_x_y_z_GPa": [146, 146, 233], "linear_compressibilities_along_x_y_z_per_TPa": [3.25, 3.25, 2.0], "longitudinal_sound_speed_km_per_s": 5.58, "transverse_sound_speed_km_per_s": 3.15, "mean_sound_speed_km_per_s": 3.5, "debye_temperature_K": 430, "minimum_lattice_thermal_conductivity_W_per_m_K": 1.1}, "structure": {"cell": {"a": 9.777, "c": 11.318}, "sites": [["Sr", "18e", 0.3695, 0, 0.25], ["Dy", "6a", 0, 0, 0.25], ["Rh", "6b", 0, 0, 0], ["O", "36f", 0.0224, 0.1789, 0.3876]], "relaxed_in": "r²SCAN", "starting_structure": "a calculated one from the Materials Project"}, "ground_state": {"method": "r²SCAN", "program": "our DFT code", "energy_above_hull_meV_per_atom": 0, "magnetic_order_without_4f_moments": "none"}, "run_times": {"this_property": ["Our DFT code, r²SCAN relaxation in a fixed cell for the elastic constants, 4 runs (22 atoms, 54 k-points): from 17 s (4 steps) to 20 s (5 steps) on 16 vCPUs (AMD EPYC), summing to 72 s."]}}